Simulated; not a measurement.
{"material": "amorphous C₄₀Si₃₆N₂₄ at 2.122 g/cm³", "family": "covalent amorphous films", "design": {"base": "C", "second": "N", "second_percent": 24, "third": "Si", "third_percent": 36, "fourth": null, "fourth_percent": 0, "packing": 73}, "nominal_atomic_percent": {"C": 40.0, "N": 24.0, "Si": 36.0}, "method": "Learned potentials (NEPs) cooled 6 melts of about 100 atoms (starting temperature 3500 to 4000 K) at 8 to 33 K/ps, at the design's density. Of several coolings of each, the amorphous one of lowest energy was annealed by the learned potential PET-MAD. The amorphous ones were 6 from NEP89. r²SCAN+rVV10 then relaxed each glass's atoms at 0 K. Springs hindered gas molecules from forming while it was hot, and where there is Si they also hinder any O from bonding to C or H. The density is an input. So fast a quench leaves far more dangling bonds than a real film has, and the composition may really crystallise or unmix. VASP then calculated the cells in r²SCAN+rVV10 at one k-point, without spin. A cell counts as relaxed if no force is over 0.15 eV/Å. A learned potential proposes how the ions follow a strain or a field, and directions in which it slides are pinned. That can leave one cell's modulus a fifth too high. The moduli are Voigt's averages, an upper bound. Neighbours are counted within 0.4 Å of the sum of their covalent radii but not across four-membered rings, and their means are over the atoms other than hydrogen. The mean bond length averages each kind of bond's median, and leaves out bonds to hydrogen. The formation energy is from the elements' crystals and molecules, whose runs had their own cutoff and k-meshes, with no correction. The electrons' responses are plain r²SCAN's. The spectrum is of independent electrons on a finer mesh, with the empty bands raised by HSE06's shift. The index is at 633 nm, from ε∞ in a finite field, with that spectrum's dispersion. A defect's absorption can pull a cell's index below √ε∞.", "check_against_measurements": {"summary": "Against measurements on deposited films, at their measured densities, this method's mean error, and its root-mean-square error in a change, were: Young's modulus 15% high and 31% (9 cases, and 4 with no value); index 31% high and 76% (10 cases, and 7 with no value); dielectric constant κ 4% low and 23% (13 cases, and 1 with no value). Over amorphous materials of all sorts, they were 1% high and 2% for 50 bond lengths, and 1% high and 13% for 53 coordination numbers. The index did no better than predicting no change. No formation energy or thermal conductivity was compared.", "properties": {"Young's modulus": {"bar": "missed, with an error in a change of 31%, against a bar of 22% and 143% for predicting no change", "least_change_taken_as_resolved": "37%"}, "dielectric constant κ": {"bar": "missed, with an error in a change of 23%, against a bar of 15% and 40% for predicting no change", "least_change_taken_as_resolved": "27%"}, "mean bond length": {"bar": "missed, with an error in a change of 2.7% among films, against a bar of 2% and 22% for predicting no change", "least_change_taken_as_resolved": "4%"}, "mean coordination number": {"bar": "missed, with an error in a change of 13% (15% among films), against a bar of 10% and 69% for predicting no change", "least_change_taken_as_resolved": "17%"}}, "failed": {"refractive index": "an error in a change of 76%, against a bar of 3.5% and 18% for predicting no change"}}, "density_g_per_cm3": {"mean": 2.122, "standard_error": 0.0, "cells": 6}, "youngs_modulus_gpa": {"mean": 135.701, "standard_error": 3.395, "cells": 6}, "mean_coordination": {"mean": 3.22, "standard_error": 0.033, "cells": 6}, "mean_bond_length_angstrom": {"mean": 1.761, "standard_error": 0.003, "cells": 6}, "formation_energy_ev_per_atom": {"mean": 0.034, "standard_error": 0.014, "cells": 6}, "pressure_gpa": {"mean": -3.653, "standard_error": 0.539, "cells": 6}, "reuss_lower_bound_on_youngs_modulus_gpa": 129.527, "neighbours": {"C": {"C": {"number": 1.258, "median_distance_angstrom": 1.367}, "N": {"number": 0.079, "median_distance_angstrom": 1.256}, "Si": {"number": 1.533, "median_distance_angstrom": 1.878}}, "N": {"C": {"number": 0.132, "median_distance_angstrom": 1.256}, "Si": {"number": 2.694, "median_distance_angstrom": 1.757}}, "Si": {"C": {"number": 1.704, "median_distance_angstrom": 1.878}, "N": {"number": 1.796, "median_distance_angstrom": 1.757}, "Si": {"number": 0.37, "median_distance_angstrom": 2.443}}}, "notes_on_the_results": {"remarks": ["Cell 1 gave no response to a field. Its gap in r²SCAN is under 0.25 eV, which is too narrow for a finite field.", "Cell 3 gave no response to a field. Its ε∞ was very uneven or far too large, as a level in the gap can make it, and is left out.", "Cell 4 gave no response to a field. Its gap in r²SCAN is under 0.25 eV, which is too narrow for a finite field.", "The cells that count have small voids, as 3% of their volume lies over 2.5 Å from any atom.", "HSE06's highest filled and lowest empty levels at Γ, which may be a defect's, lie 0.15, 0.90, 0.83, 0.71 eV apart in the cells. It puts the six levels on each side of the gap 0.57 eV further apart, on average, than r²SCAN does."]}, "run_times": ["melt and quenches on learned NEPs in LAMMPS, and an anneal on PET-MAD-S 1.6, 6 runs (100 atoms): 2,132 to 2,225 s each on 4 vCPUs (Intel Xeon).", "r²SCAN+rVV10 relaxation in VASP, 6 runs (100 atoms): 353 to 634 s each on 16 vCPUs (AMD EPYC, Intel Xeon).", "r²SCAN response to a field in VASP, with no result, 2 runs: 62 to 67 s each on 16 vCPUs (AMD EPYC, Intel Xeon).", "r²SCAN+rVV10 elastic constants in VASP, 6 runs (100 atoms): 565 to 1,620 s each on 16 vCPUs (AMD EPYC, Intel Xeon).", "HSE06 levels in VASP, 4 runs (100 atoms): 88 to 743 s each on 16 vCPUs (AMD EPYC, Intel Xeon).", "r²SCAN optical spectrum in VASP, 4 runs (100 atoms): 388 to 779 s each on 16 vCPUs (AMD EPYC, Intel Xeon).", "r²SCAN response to a field in VASP, 2 runs (100 atoms): 1,414 to 2,354 s each on 16 vCPUs (AMD EPYC, Intel Xeon).", "r²SCAN response to a field in VASP (again, by damped steps, as the Born charges had missed their sum rule), 2 runs (100 atoms): 3,160 to 9,554 s each on 16 vCPUs (AMD EPYC, Intel Xeon).", "r²SCAN+rVV10 force constants in VASP, 2 runs (100 atoms): 374 to 510 s each on 16 vCPUs (AMD EPYC, Intel Xeon)."]}